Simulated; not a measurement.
{"formula": "K3TaBr8", "space_group": "P6_3mc", "property": "orbital make-up of the electronic states", "method": {"name": "r²SCAN+rVV10, with Löwdin's projections of the states", "program": "our DFT code", "known_error": "In our tests on 61 crystals, our DFT code and VASP agreed within 0.05 eV on a centre and 1 point on a share nine times in ten, but another choice of orbitals often changes a share by 10 to 60% of itself, and typically moves a centre by 0.1 eV, or by 0.3 for an early metal's d and 0.7 for a metal's p."}, "notes": ["Our DFT code projects the states on free atoms' orbitals, made orthogonal by Löwdin's method, and our own script averages over energy, so counts and shares are approximate.", "A shell's centre is the mean energy of the middle 80% of its filled states, over all its element's atoms, and its marks are the means around their 10% and 90% points. Its count includes its share of the bonds, so a formally empty shell has one too.", "Energies are from the valence-band top, and states are counted down to −17 eV. A shell may have gaps between its marks, so its centre is a mean and needn't be a level. Weight in a distant band can pull a mark far out, and the centre too.", "The shares of the highest filled and the lowest empty state are means over any states that are degenerate with them. Those within 0.3 eV can differ, since a flatter band nearby can outweigh that state.", "The rest of the states lies in shells that aren't named, such as most elements' outer s, or in no orbital, as between the atoms. Most metals' empty p shells aren't projected on, so their neighbours' counts and shares take in part of that weight.", "These states are calculated without spin–orbit coupling, which would split Br 4p and Ta 5d.", "The remaining notes are on the crystal's structure and ground state.", "The gap of a halide in r²SCAN+rVV10 is typically 25 to 35% too narrow, by our tests.", "With spin–orbit coupling a gap in r²SCAN+rVV10 is usually too narrow, so it needn't be nearer the real one than the gap without."], "values": {"filled_shells": {"K 3p": {"electrons_per_atom": 6.0, "centre_eV": -12.76, "lower_mark_eV": -12.9, "upper_mark_eV": -12.6}, "Ta 5d": {"electrons_per_atom": 3.4, "centre_eV": null, "lower_mark_eV": null, "upper_mark_eV": -2.8}, "Br 4p": {"electrons_per_atom": 5.4, "centre_eV": -2.18, "lower_mark_eV": -4.1, "upper_mark_eV": -0.6}}, "shares_within_0.3_eV_of_the_valence_band_top_percent": {"Br 4p": 96, "Ta 5d": 3, "the rest": 1}, "shares_within_0.3_eV_of_the_conduction_band_bottom_percent": {"Ta 5d": 69, "Br 4p": 27, "the rest": 4}, "shares_of_the_highest_filled_state_percent": {"Br 4p": 98, "Ta 5d": 1, "the rest": 1}, "shares_of_the_lowest_empty_state_percent": {"Ta 5d": 71, "Br 4p": 22, "the rest": 7}}, "structure": {"cell": {"a": 9.785, "c": 9.415}, "sites": [["K", "6c", 0.1519, 0.8481, 0], ["Ta", "2b", "1/3", "2/3", 0.4514], ["Br", "2a", 0, 0, 0.2689], ["Br", "2b", "1/3", "2/3", 0.9595], ["Br", "6c", 0.2117, 0.7883, 0.6109], ["Br", "6c", 0.4548, 0.5452, 0.3037]], "relaxed_in": "r²SCAN+rVV10", "starting_structure": "a calculated one from the Alexandria database"}, "ground_state": {"method": "r²SCAN+rVV10", "program": "our DFT code", "energy_above_hull_meV_per_atom": 48, "magnetic_order": "none"}, "notes_on_the_results": {"notes": ["Part of Ta 5d lies far down, among the s bands, which pull its lower mark down to −10.6 eV, and can pull its centre too, which comes out at −4.16 eV, so neither is given as a value.", "The highest energy at which K 3p holds most of the states is −12.22 eV, and the next band begins 7.00 eV above that."]}, "run_times": {"this_property": ["Our DFT code, r²SCAN+rVV10 single point with density of states (24 atoms, 3×3×3 k-mesh, 294-point k-mesh for the density of states): 75 s on 16 vCPUs (Intel Xeon)."]}}